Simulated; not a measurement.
{"formula": "MgS2", "space_group": "Pa-3", "property": "relaxed structure and formation energy", "method": {"name": "r²SCAN", "program": "dft", "known_error": "On compounds other than oxides and halides in our tests, it missed measured formation enthalpies by 0.06 eV per atom and volumes by 1.6% on average. Its competing phases and elements may have used any of our builds. Put on one zero, their energies agreed within 0.13 meV per atom in nine of ten, but about one magnetic run in fifty ended in another state."}, "notes": ["A learned potential took the relaxation's first steps, and DFT finished it. No distortion of lower symmetry was looked for, except any that an order of spins or orbitals brings, so the crystal may be unstable against one.", "The hull is built from a list of measured and predicted phases of these elements, in the same method. Most of those were relaxed by a learned potential and then loosely by DFT, which in a few left the potential's cell as it was.", "The formation energy is relative to hcp Mg and orthorhombic S₈.", "The gap in r²SCAN is typically 20 to 30% too narrow, by our tests."], "values": {"formation_energy_eV_per_atom": -1.113, "energy_above_hull_meV_per_atom": 5, "cohesive_energy_eV_per_atom": 3.65, "band_gap_eV": 2.81, "gap_is_direct": false, "least_direct_gap_eV": 2.92, "density_g_per_cm3": 2.58, "volume_Å3_per_atom": 18.99, "magnetic_order": "none", "dimensions_of_bonding": 3, "is_polar": false, "nearest_neighbours_Å": {"S–S": 2.09, "Mg–S": 2.59}, "neighbours": {"Mg": "6 S at 2.59 Å [MgS₆ octahedron, angles 87 to 93°]", "S": "1 S at 2.09 Å and 3 Mg at 2.59 Å"}, "lowest_mixture_of_other_formulas": [{"formula": "MgS", "space_group": "Fm-3m", "share_of_atoms": 0.667, "formation_energy_eV_per_atom": -1.677, "structure_is_from": "the Materials Project"}, {"formula": "S", "share_of_atoms": 0.333}], "energy_above_that_mixture_meV_per_atom": 5}, "structure": {"cell": {"a": 6.108}, "sites": [["Mg", "4a", 0, 0, 0], ["S", "8c", 0.4011, 0.4011, 0.4011]], "relaxed_in": "r²SCAN", "before_relaxation": {"source": "a calculated one from the Alexandria database", "space_group": "Pa-3", "cell": {"a": 6.14}, "sites": [["Mg", "4a", 0, 0, 0], ["S", "8c", 0.4013, 0.4013, 0.4013]]}}, "notes_on_the_results": {"notes": ["Through its 6 S, Mg shares corners with 12 Mg (Mg–S–Mg 113°).", "Learned potentials relaxed some other structures of this formula and put them higher, and DFT didn't calculate them. The nearest are in space groups R-3m and Cmc2_1, and are estimated to lie about 105 and 105 meV per atom higher.", "The relaxed crystal is itself among the listed phases, one built by analogy with a form of MgSe₂.", "No moments survive from a start with parallel spins.", "The band gap is indirect, from Γ to a point near k = (0.26, 0.26, 0.26). The least direct gap lies at Γ. Here k is in the reciprocal axes of the conventional cell."]}, "run_times": {"relaxation_and_ground_state": ["The learned potential PET-MAD, first guess at the structure, which DFT may not use (12 atoms): 13 s on 4 vCPUs (Intel Xeon).", "r²SCAN single point, 2 runs (12 atoms): 8 s (54 k-points, spin-polarised) and 9 s (250 k-points) on 4 vCPUs (AMD EPYC).", "r²SCAN relaxation (12 atoms, 54 k-points, 4 steps): 9 s on 4 vCPUs (AMD EPYC).", "r²SCAN single point with band energies, 3 runs (12 atoms, 54 k-points): from 5 s (bands at 13 k-points) to 11 s (bands at 32 k-points) on 4 vCPUs (AMD EPYC), summing to 23 s.", "Together these used 4.1 vCPU-minutes."]}}